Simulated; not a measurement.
{"formula": "Tl2LaCeSe4", "space_group": "P2/m", "property": "relaxed structure and formation energy", "method": {"name": "r²SCAN+rVV10", "program": "dft"}, "notes": ["A learned potential took the relaxation's first steps, and DFT finished it. No distortion of lower symmetry was looked for, except any that an order of spins or orbitals brings, so the crystal may be unstable against one.", "The hull is built from a list of measured and predicted phases of these elements, in the same method. Most of those were relaxed by a learned potential and then loosely by DFT, which in a few left the potential's cell as it was.", "Without spin–orbit coupling, which lowers free atoms of Tl, Pb, Bi and Po, the cohesive energy is too high.", "A label such as Tl1 counts that element's sites, in the structure's order.", "Our list of phases has no other structure of this formula, so none was compared.", "r²SCAN leaves the 4f electron of trivalent Ce at the Fermi level, which can make an insulator a metal. A partly filled 4f shell has several states in r²SCAN, and a calculation can end in one that is up to 0.1 eV per atom above the lowest.", "r²SCAN+rVV10 can choose the wrong magnetic order, or give one to a crystal that really has none.", "The moment on Ce is the spin alone, without the orbital moment, which opposes the spin and is usually larger."], "caution": "Some of these results are doubtful; see the notes after them.", "values": {"formation_energy_eV_per_atom": -1.611, "energy_above_hull_meV_per_atom": 0, "cohesive_energy_eV_per_atom": 4.62, "band_gap_eV": 0.91, "gap_is_direct": true, "least_direct_gap_eV": 0.91, "density_g_per_cm3": 6.65, "volume_Å3_per_atom": 31.35, "magnetic_order": "ferromagnetic", "kind_of_order_is_decided_in_this_method": false, "net_moment_μB_per_formula_unit": 1.0, "dimensions_of_bonding": 3, "is_polar": false, "nearest_neighbours_Å": {"Ce–Se": 2.99, "La–Se": 3.01, "Tl–Se": 3.32}, "neighbours": {"Tl1": "6 Se at 3.34 Å [TlSe₆ octahedron, angles 82 to 98°]", "Tl2": "6 Se at 3.32 Å [TlSe₆ octahedron, angles 81 to 99°]", "La": "6 Se at 3.01 Å [LaSe₆ octahedron, angles 86 to 94°]", "Ce": "6 Se at 2.99 Å [CeSe₆ octahedron, angles 86 to 94°]", "Se1": "1 Ce at 2.99 Å, 2 La at 3.01 Å and 3 Tl (2 at 3.32 and 1 at 3.34 Å)", "Se2": "2 Ce at 2.99 Å, 1 La at 3.01 Å and 3 Tl (1 at 3.32 and 2 at 3.34 Å)"}, "lowest_mixture_of_other_formulas": [{"formula": "TlCeSe2", "space_group": "R-3m", "share_of_atoms": 0.5, "formation_energy_eV_per_atom": -1.577, "structure_is_by_analogy": true}, {"formula": "TlLaSe2", "space_group": "R-3m", "share_of_atoms": 0.5, "formation_energy_eV_per_atom": -1.645, "structure_is_by_analogy": true}], "energy_above_that_mixture_meV_per_atom": 0}, "structure": {"cell": {"a": 7.555, "b": 4.362, "c": 8.016, "beta": 108.31}, "sites": [["Tl", "1a", 0, 0, 0], ["Tl", "1e", 0.5, 0.5, 0], ["La", "1f", 0, 0.5, 0.5], ["Ce", "1g", 0.5, 0, 0.5], ["Se", "2m", 0.2406, 0, 0.7144], ["Se", "2n", 0.2646, 0.5, 0.2866]], "relaxed_in": "r²SCAN+rVV10", "before_relaxation": {"source": "a calculated one from the Alexandria database", "space_group": "P2/m", "cell": {"a": 7.609, "b": 4.395, "c": 8.11, "beta": 108.21}, "sites": [["Tl", "1a", 0, 0, 0], ["Tl", "1e", 0.5, 0.5, 0], ["La", "1f", 0, 0.5, 0.5], ["Ce", "1g", 0.5, 0, 0.5], ["Se", "2m", 0.2401, 0, 0.7107], ["Se", "2n", 0.267, 0.5, 0.2906]]}}, "notes_on_the_results": {"notes": ["Through its 6 Se, Tl1 shares edges with 6 Tl, 4 La and 2 Ce, and corners with 6 Ce. Through its 6 Se, Tl2 shares edges with 6 Tl, 2 La and 4 Ce, and corners with 6 La. Through its 6 Se, La shares edges with 6 Tl, 2 La and 4 Ce, and corners with 6 Tl. Through its 6 Se, Ce shares edges with 6 Tl, 4 La and 2 Ce, and corners with 6 Tl.", "The formation energy is relative to hcp Tl, double hcp La, fcc Ce and trigonal Se.", "The magnetic order is undecided, since the lowest states are too close to rank with confidence.", "The magnetic order is in doubt, since the runs that ranked the orders may have filled the orbitals differently.", "The band gap is direct, at the zone-boundary point k = (0, 0.5, 0.5). Both edges of the gap belong to the majority spin. The valence bands are as high at the zone-boundary point k = (0.5, 0.5, 0), to within 0.01 eV. The calculation leaves out spin–orbit coupling, which may narrow or close its gap. In our tests on 202 insulators with thallium, it took 0.15 eV off the gap in the median, and up to 1.0. Here k is in the reciprocal axes of the conventional cell.", "Its bands and formation energy have no values with spin–orbit coupling, since the further runs for that didn't find the crystal's gap again, even without the coupling. In r²SCAN+rVV10 their gaps are 0.83 eV with it and 0.21 eV without it, on their own k-mesh.", "Beside the open 4f shell of trivalent Ce, the gap in r²SCAN+rVV10 usually opens at the 4f levels, and one of this size was typically a third of HSE06's in our tests."], "on_the_method": {"known_error": "On compounds with a large volume per atom in our tests, it missed measured formation enthalpies by 0.06 eV per atom and volumes by 1.7% on average. Its competing phases and elements may have used any of our builds. Put on one zero, their energies agreed within 0.13 meV per atom in nine of ten, but about one magnetic run in fifty ended in another state."}}, "run_times": {"relaxation_and_ground_state": ["The learned potential PET-MAD, first guess at the structure, which DFT may not use (8 atoms): 12 s on 4 vCPUs (AMD EPYC).", "r²SCAN+rVV10 single point, 4 runs (8 atoms, spin-polarised): from 67 s to 90 s (both of those: 80 k-points, light settings) on 4 vCPUs (Intel Xeon), summing to 5.1 min.", "r²SCAN+rVV10 single point, 10 runs (spin-polarised): from 13 s (8 atoms, 96 k-points, light settings) to 4.5 min (16 atoms, 84 k-points) on 16 vCPUs, summing to 9.4 min.", "r²SCAN+rVV10 relaxation, 5 runs (spin-polarised): from 70 s to 9.7 min (both of those: 16 atoms, 48 k-points, 2 steps) on 16 vCPUs (Intel Xeon), summing to 17 min.", "r²SCAN+rVV10 relaxation (16 atoms, 84 k-points, spin-polarised, 2 steps): 7.2 min on 32 vCPUs (Intel Xeon).", "r²SCAN+rVV10 single point (8 atoms, 80 k-points, light settings): 10 s on 4 vCPUs (Intel Xeon).", "r²SCAN+rVV10 single point with band energies, 2 runs (8 atoms, 144 k-points, spin-polarised): 62 s (bands at 38 k-points) and 92 s (bands at 165 k-points) on 16 vCPUs (Intel Xeon).", "r²SCAN+rVV10 single point with band energies (8 atoms, 50 k-points, bands at 17 k-points, spin-polarised): 2.5 min on 4 vCPUs (Intel Xeon).", "r²SCAN+rVV10+SOC single point with band energies (8 atoms, 50 k-points, bands at 17 k-points): 5.0 min on 16 vCPUs (Intel Xeon).", "Together these used 13 vCPU-hours."]}}